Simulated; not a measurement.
{"formula": "Rh2CuZn6", "space_group": "C2/m", "property": "Bader charges", "method": {"name": "r²SCAN, with Bader's analysis of the density", "program": "our DFT code", "known_error": "In our tests on over 100 crystals, our DFT code's and VASP's mean charges of an element differed by 0.01 e in the median, and by about 0.3 e at most, in perchlorates, where our DFT code's match a calculation with all the electrons."}, "notes": ["Sites are numbered by element in the order of the structure's list, and are given only where an element's atoms differ by 0.05 e or more.", "A Bader charge is not an oxidation state: in a salt it's usually smaller, and in an alloy it also counts how the atoms share the space.", "Our own script averages the atoms' charges, and gives any maximum of the density on a bond between two like atoms of a non-metal or metalloid to those atoms.", "Electrons between the atoms, as in an electride, count as an atom's unless the density has a maximum there."], "values": {"mean_charges_e": {"Rh": -0.64, "Cu": 0.01, "Zn": 0.21}, "charges_of_unlike_sites_e": {"Zn1": 0.27, "Zn2": 0.24, "Zn3": 0.12}, "mean_basin_volumes_Å3": {"Rh": 17.0, "Cu": 11.8, "Zn": 12.5}}, "structure": {"cell": {"a": 11.279, "b": 3.695, "c": 6.146, "beta": 109.16}, "sites": [["Rh", "4i", 0.4373, 0, 0.6661], ["Cu", "2a", 0, 0, 0], ["Zn", "4i", 0.105, 0, 0.6641], ["Zn", "4i", 0.2209, 0, 0.3274], ["Zn", "4i", 0.3437, 0, 0.0041]], "relaxed_in": "r²SCAN", "starting_structure": "a calculated one from the Alexandria database"}, "ground_state": {"method": "r²SCAN", "program": "our DFT code", "energy_above_hull_meV_per_atom": 95, "magnetic_order": "none"}, "run_times": {"this_property": ["Our DFT code, r²SCAN single point with Bader charges (9 atoms, 784 k-points): 19 s on 16 vCPUs (AMD EPYC)."]}}